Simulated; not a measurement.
{"material": "Al0.67Sc0.33N with Si on 4.17% of the cation sites and C on 4.17% of the anion sites, stress-free", "series": ["Wurtzites with 2 Si on cation sites and 2 C on anion sites, in a cell of 48 formula units, stress-free: the host changes", "Al0.67Sc0.33N with n Si on cation sites and n C on anion sites, in a cell of 48 formula units, stress-free: the number n changes", "Al0.67Sc0.33N with 2 X on cation sites and 2 C on anion sites, in a cell of 48 formula units, stress-free: the element X changes"], "method": "Plane-wave PAW DFT in our DFT code, with static nuclei, in a neutral periodic cell of 48 formula units, Al30Sc16Si2C2N46. Structures were searched with the learned potential PET-MAD, which also proposed the steps, and relaxed on r²SCAN+rVV10's forces at the k-point (¼, ¼, ¼). Values in r²SCAN, PBEsol and LDA are each relaxed again in that functional, on its own lattice, and HSE06's are single points on the r²SCAN+rVV10 structures. Energies, gaps and charges are taken on four k-points that include Γ, after a search for lower electronic states, which also tries spin in the main method, and in the others if the gap is narrow. A gap is between the last filled and the first empty level there, a defect's included. The smooth cutoff is centred at 570 eV, or 510 eV in HSE06. The cell's size and c/a are free, and it keeps its hexagonal shape. The cations are in one fixed quasi-random arrangement. Coordinations are Hoppe's effective ones, with their weighted bond lengths. The dopants' and vacancies' sites aren't searched again in the reversed state, so it can differ in energy. Uniform reversal is a climbing elastic band on which the columns of atoms along c are held in step. The atoms are otherwise free. A barrier is its top over the starting state. That top wasn't tested for a second unstable direction, so a lower way may lie beside it. The polarisation is half the charge that a reversal moves along c, by Berry phases. Those phases, and the images' and the reversed state's energies, are at (¼, ¼, ¼). The steepest slope is the field along c at which the band's own path would run downhill throughout. Nothing is relaxed in a field, so it only estimates the intrinsic coercive field. Real films switch by nuclei and moving walls, at lower fields. The free path holds no atoms, and its barrier depends on the cell's size. It was searched with PET-MAD, on which its way between the saddles rests. The other methods have only the saddle that is highest in the main one.", "known_errors": ["The checks against measurements give mean differences, for r²SCAN+rVV10 unless another method is named. Our marks were set beforehand. A value's is in brackets, and changes between compositions or stresses have to be within 50% of their size, with 80% going the right way.", "The polarisation, against the remanent one of AlScN, AlBN, AlYN, AlGdN, GaScN and ZnMgO films: 7% off on 15 values (mark 10%); the changes are 37% off; 6 of 6 go the right way. This met our marks.", "The steepest slope of a uniform reversal's energy against its polarisation, in stress-free cells, against alloy films' coercive fields: 4.0 times as large on 9 values (mark 50%). This missed our marks. In clamped AlScN it's 6 times. Films switch by nuclei and moving walls.", "That slope's relative changes, against those of coercive fields: the changes are 39% off; 12 of 14 go the right way. This met our marks.", "Barriers have no measured values. Other dopants weren't checked, nor the effects of vacancies.", "VASP's r²SCAN+rVV10 differs by 1% on 6 barriers (of 228 meV per formula unit on average).", "In undoped crystals, on 24 barriers (of 409 meV per formula unit on average), the differences from the RPA are 3% for r²SCAN+rVV10, 4% for r²SCAN, 8% for PBEsol, 4% for LDA and 2% for HSE06.", "The free path is searched twice, the second time harder, and the lower sound one is kept. ", "Our DFT code warns that the Berry phases' mesh is coarse, but 2×2×4 k-points changed 7 polarisations by 0.2% at most.", "Another quasi-random arrangement of the dopants changed 12 uniform barriers by 4% on average, and 19 meV per formula unit at most."], "starting_state": {"r²SCAN+rVV10": {"a_A": 3.265, "c_A": 4.978, "c_over_a": 1.525, "mean_u": 0.397, "least_and_most_buckling_of_a_column_A": [0.28, 0.67], "volume_per_cation_site_A3": 22.98, "by_element": {"Al": {"coordination": 4.0, "bond_A": 1.911, "bader_charge_e": 2.49}, "Sc": {"coordination": 4.0, "bond_A": 2.082, "bader_charge_e": 1.88}, "Si": {"coordination": 4.0, "bond_A": 1.794, "bader_charge_e": 3.1}, "N": {"coordination": 3.7, "bond_A": 1.937, "bader_charge_e": -2.29}, "C": {"coordination": 3.9, "bond_A": 1.991, "bader_charge_e": -2.91}}}, "gap_eV": {"r²SCAN+rVV10": 2.53, "HSE06": 3.34}}, "uniform_reversal": {"by the layered hexagonal structure": {"motion": "Each buckled layer flattens, and buckles the other way.", "barrier_meV_per_formula_unit": {"r²SCAN+rVV10": 112.6, "r²SCAN": 122.5, "PBEsol": 77.0, "LDA": 70.1, "HSE06": 111.2}, "polarisation_uC_per_cm2": {"r²SCAN+rVV10": 108.9, "r²SCAN": 109.7, "PBEsol": 106.7, "LDA": 106.9}, "steepest_slope_as_a_field_there_and_back_MV_per_cm": {"r²SCAN+rVV10": [14.7, 13.3], "r²SCAN": [15.7, 14.3], "PBEsol": [10.9, 9.5], "LDA": [10.5, 9.0]}, "reversed_state's_energy_meV_per_formula_unit": {"r²SCAN+rVV10": 17.2, "r²SCAN": 17.1, "PBEsol": 15.6, "LDA": 15.9}, "r²SCAN+rVV10": {"anions'_mean_travel_against_the_cations_A": 1.022, "effective_charge_of_an_anion_over_that_travel_e": -3.06, "images": {"charge_switched_uC_per_cm2": [0.0, 7.2, 17.2, 31.6, 52.3, 81.4, 126.1, 148.8, 170.4, 187.8, 200.7, 210.3, 217.7], "energy_meV_per_formula_unit": [0.0, 6.3, 25.0, 55.0, 88.2, 109.1, 111.8, 107.8, 90.4, 63.8, 39.2, 23.0, 17.2], "largest_force_left_eV_per_A": 0.03}}, "top": {"r²SCAN+rVV10": {"a_A": 3.413, "c_A": 4.334, "c_over_a": 1.27, "mean_u": 0.5147, "least_and_most_buckling_of_a_column_A": [-0.09, -0.03], "volume_per_cation_site_A3": 21.87, "by_element": {"Al": {"coordination": 4.4, "bond_A": 1.968, "bader_charge_e": 2.5}, "Sc": {"coordination": 4.8, "bond_A": 2.111, "bader_charge_e": 1.87}, "Si": {"coordination": 4.1, "bond_A": 1.849, "bader_charge_e": 3.07}, "N": {"coordination": 4.3, "bond_A": 1.999, "bader_charge_e": -2.29}, "C": {"coordination": 4.7, "bond_A": 2.012, "bader_charge_e": -2.85}}}, "gap_eV": {"r²SCAN+rVV10": 1.38, "HSE06": 2.22}}}}, "lowest_free_path_found": {"search": "PET-MAD relaxed 10 paths, towards 1 reversed state. The one that was kept, by its r²SCAN+rVV10 top, began as the route by the layered hexagonal structure, taken by single columns. It has 19 high summits in PET-MAD, of which r²SCAN+rVV10 refined 1.", "barrier_meV_per_formula_unit": {"r²SCAN+rVV10": 66.9, "r²SCAN": 64.7, "PBEsol": 61.9, "LDA": 62.8, "HSE06": 63.1}, "r²SCAN+rVV10": {"barrier_eV_per_cell": 3.21, "barrier_over_the_lowest_uniform_one": 0.59, "columns_at_the_top": {"under a fifth of the way": 16, "on their way": 1, "over four fifths of the way": 7}}, "top": {"r²SCAN+rVV10": {"a_A": 3.285, "c_A": 4.968, "c_over_a": 1.512, "mean_u": 0.4633, "least_and_most_buckling_of_a_column_A": [-0.66, 0.59], "volume_per_cation_site_A3": 23.21, "by_element": {"Al": {"coordination": 3.9, "bond_A": 1.906, "bader_charge_e": 2.49}, "Sc": {"coordination": 4.0, "bond_A": 2.085, "bader_charge_e": 1.89}, "Si": {"coordination": 4.0, "bond_A": 1.786, "bader_charge_e": 3.11}, "N": {"coordination": 3.7, "bond_A": 1.934, "bader_charge_e": -2.29}, "C": {"coordination": 4.0, "bond_A": 2.009, "bader_charge_e": -2.89}}}, "gap_eV": {"r²SCAN+rVV10": 2.51, "HSE06": 3.34}}}, "changes": {"from": "AlN with Sc on 33.3% of the cation sites, stress-free", "the barrier to uniform reversal by the layered hexagonal structure, in meV per formula unit": {"r²SCAN+rVV10": 30.8, "r²SCAN": 31.3, "PBEsol": 24.3, "LDA": 24.1, "HSE06": 30.9, "methods_agree_on_the_sign": "yes"}, "the barrier on the lowest free path found, in meV per formula unit": {"r²SCAN+rVV10": 6.9, "r²SCAN": 6.6, "PBEsol": 5.0, "LDA": 6.0, "HSE06": 6.2, "methods_agree_on_the_sign": "yes"}, "the polarisation that reverses by the layered hexagonal structure, in μC/cm²": {"r²SCAN+rVV10": -1.6, "r²SCAN": -1.6, "PBEsol": -1.7, "LDA": -1.7, "methods_agree_on_the_sign": "yes"}}, "r²SCAN+rVV10_structure_at_the_top_by_the_layered_hexagonal_structure": {"cell_A": [[10.24, 0.0, 0.0], [0.0, 11.824, 0.0], [0.0, 0.0, 8.669]], "fractional_positions": {"Al": "0.9967 0.0116 0.9647; 0.1611 0.2498 0.9682; 0.9982 0.1630 0.2215; 0.9947 0.0078 0.4749; 0.1592 0.2481 0.4703; 0.9940 0.1730 0.7179; 0.1580 0.4132 0.7153; 0.1573 0.9251 0.2196; 0.9937 0.5015 0.4758; 0.9919 0.6677 0.7102; 0.1569 0.9229 0.7210; 0.3276 0.1638 0.2215; 0.5018 0.4119 0.2223; 0.5037 0.2466 0.4659; 0.3350 0.4963 0.9684; 0.5078 0.7422 0.9612; 0.5057 0.9156 0.2198; 0.5112 0.7507 0.4786; 0.5093 0.9121 0.7205; 0.8336 0.2498 0.9728; 0.6703 0.1616 0.2279; 0.6707 0.9978 0.4707; 0.8321 0.2456 0.4677; 0.6720 0.1657 0.7132; 0.6670 0.4970 0.9723; 0.8404 0.9224 0.2280; 0.6690 0.4968 0.4692; 0.8323 0.7551 0.4732; 0.6774 0.6638 0.7155; 0.8367 0.9223 0.7120", "Sc": "0.1640 0.4140 0.2227; 0.9956 0.4981 0.9623; 0.1594 0.7553 0.9703; 0.1585 0.7574 0.4734; 0.3332 0.9940 0.9750; 0.5030 0.2488 0.9808; 0.3375 0.9968 0.4698; 0.3289 0.1669 0.7205; 0.5085 0.4128 0.7221; 0.3386 0.6711 0.2211; 0.3345 0.4940 0.4736; 0.3349 0.6684 0.7223; 0.6723 0.9999 0.9711; 0.8315 0.4121 0.2295; 0.8320 0.7565 0.9667; 0.6714 0.6648 0.2258", "Si": "0.9955 0.6740 0.2297; 0.8345 0.4157 0.7111", "N": "0.9976 0.0050 0.2320; 0.1597 0.2386 0.2304; 0.9944 0.1688 0.4820; 0.1526 0.4109 0.4772; 0.9935 0.0096 0.7250; 0.1511 0.2537 0.7255; 0.9960 0.1729 0.9744; 0.1741 0.4112 0.9749; 0.9949 0.5230 0.2381; 0.1447 0.7551 0.2280; 0.9858 0.6653 0.4671; 0.1498 0.9278 0.4863; 0.1491 0.7549 0.7259; 0.9943 0.6670 0.9937; 0.1481 0.9271 0.9712; 0.5026 0.2464 0.2341; 0.3315 0.1799 0.4736; 0.5138 0.4091 0.4754; 0.3348 0.9863 0.7258; 0.5130 0.2409 0.7247; 0.3212 0.1726 0.9807; 0.5025 0.4249 0.9811; 0.3432 0.4934 0.2258; 0.5092 0.7584 0.2330; 0.3435 0.6738 0.4775; 0.5189 0.9093 0.4888; 0.3236 0.4912 0.7294; 0.5185 0.7470 0.7243; 0.3426 0.6624 0.9754; 0.5088 0.8991 0.9691; 0.6704 0.9976 0.2358; 0.8349 0.2372 0.2336; 0.6691 0.1634 0.4753; 0.8295 0.4108 0.4814; 0.6744 0.0029 0.7201; 0.8300 0.2608 0.7226; 0.6800 0.1706 0.9831; 0.8207 0.4083 0.9735; 0.6579 0.4920 0.2332; 0.8497 0.7577 0.2368; 0.6733 0.6622 0.4833; 0.8358 0.9192 0.4764; 0.6892 0.4984 0.7237; 0.8348 0.7560 0.7175; 0.6636 0.6560 0.9709; 0.8476 0.9260 0.9810", "C": "0.9876 0.4991 0.7156; 0.3350 0.9938 0.2258"}}, "run_times": ["one route's r²SCAN+rVV10 relaxations and elastic bands in our DFT code, with starts and steps from PET-MAD (96 atoms): 688 s on 8 vCPUs (AMD EPYC 9755).", "a search for paths with PET-MAD, and its r²SCAN+rVV10 saddles in our DFT code, 2 runs (96 atoms): 3,151 to 4,627 s each on 16 vCPUs (AMD EPYC 9755, Intel Xeon 6975P-C).", "r²SCAN+rVV10 single points in our DFT code, with a search for lower electronic states and Bader charges (96 atoms): 780 s on 8 vCPUs (AMD EPYC 9755).", "the phases, bands and saddle relaxed again in r²SCAN, in our DFT code, with steps from PET-MAD (96 atoms): 604 s on 8 vCPUs (AMD EPYC 9755).", "r²SCAN single points in our DFT code, with a search for lower electronic states (96 atoms): 338 s on 8 vCPUs (AMD EPYC 9755).", "the phases, bands and saddle relaxed again in PBEsol, in our DFT code, with steps from PET-MAD (96 atoms): 479 s on 8 vCPUs (AMD EPYC 9755).", "PBEsol single points in our DFT code, with a search for lower electronic states (96 atoms): 78 s on 8 vCPUs (AMD EPYC 9755).", "the phases, bands and saddle relaxed again in LDA, in our DFT code, with steps from PET-MAD (96 atoms): 494 s on 8 vCPUs (AMD EPYC 9755).", "LDA single points in our DFT code, with a search for lower electronic states (96 atoms): 85 s on 8 vCPUs (AMD EPYC 9755).", "HSE06 single points in our DFT code, with a search for lower electronic states (96 atoms): 52 s on one H100.", "r²SCAN+rVV10 single points in our DFT code, with a search for lower electronic states and Berry phases (96 atoms): 557 s on 8 vCPUs (AMD EPYC 9755).", "r²SCAN single points in our DFT code, with a search for lower electronic states and Berry phases (96 atoms): 475 s on 8 vCPUs (AMD EPYC 9755).", "PBEsol single points in our DFT code, with a search for lower electronic states and Berry phases (96 atoms): 110 s on 8 vCPUs (AMD EPYC 9755).", "LDA single points in our DFT code, with a search for lower electronic states and Berry phases (96 atoms): 126 s on 8 vCPUs (AMD EPYC 9755)."]}